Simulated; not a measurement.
{"formula": "Hf2CoCu", "space_group": "P2_1/m", "property": "relaxed structure and formation energy", "method": {"name": "r²SCAN", "program": "dft", "known_error": "On alloys and other crystals with few anions or none in our tests, it missed measured formation enthalpies by 0.05 eV per atom and volumes by 1.5% on average. Its competing phases and elements may have used any of our builds. Put on one zero, their energies agreed within 0.13 meV per atom in nine of ten, but about one magnetic run in fifty ended in another state."}, "notes": ["A learned potential took the relaxation's first steps, and DFT finished it. No distortion of lower symmetry was looked for, except any that an order of spins or orbitals brings, so the crystal may be unstable against one.", "The values with spin–orbit coupling rest on a further run, with no atom moved. All the others leave it out.", "The hull is built from a list of measured and predicted phases of these elements, in the same method. Most of those were relaxed by a learned potential and then loosely by DFT, which in a few left the potential's cell as it was.", "In our tests the cohesive energies of 22 transition metals missed by 0.4 eV per atom on average, and a compound carries its elements' errors in proportion.", "The states at the Fermi level are averaged over about 0.1 eV.", "A label such as Hf1 counts that element's sites, in the structure's order.", "The formation energy is relative to hcp Hf, ferromagnetic fcc Co (lower in r²SCAN than its usual form) and fcc Cu.", "r²SCAN puts the magnetic metals Cr, Fe and Co too low in energy beside many of their compounds, so one that has been made can seem unstable, most of all where that element is among its competing phases. In our tests, the formation energies of CoSb, Co₂P, Zr₂Co, HfCo₂, FeGe, FeSi and Cr₃Si lay about 0.1 to 0.2 eV per atom above measured ones, but those of Pt's alloys with Cr or Fe (CrPt₃, FePt, FePt₃ and Fe₃Pt) lay about as far below."], "structure": {"cell": {"a": 5.329, "b": 4.097, "c": 6.482, "beta": 113.24}, "sites": [["Hf", "2e", 0.2074, 0.25, 0.4247], ["Hf", "2e", 0.2353, 0.25, 0.9139], ["Co", "2e", 0.6595, 0.25, 0.295], ["Cu", "2e", 0.6749, 0.25, 0.798]], "relaxed_in": "r²SCAN", "before_relaxation": {"source": "a calculated one from the Alexandria database", "space_group": "P2_1/m", "cell": {"a": 5.336, "b": 4.134, "c": 6.554, "beta": 113.44}, "sites": [["Hf", "2e", 0.2036, 0.25, 0.424], ["Hf", "2e", 0.2373, 0.25, 0.9143], ["Co", "2e", 0.6584, 0.25, 0.2952], ["Cu", "2e", 0.6774, 0.25, 0.7964]]}}, "values": {"formation_energy_eV_per_atom": -0.233, "energy_above_hull_meV_per_atom": 62, "cohesive_energy_eV_per_atom": 5.57, "band_gap_eV": 0.0, "states_at_fermi_level_per_eV_per_atom": 0.6, "unenhanced_sommerfeld_coefficient_mJ_per_K2_per_mol_of_atoms": 1.42, "density_g_per_cm3": 12.25, "volume_Å3_per_atom": 16.25, "magnetic_order": "none", "formation_energy_with_spin_orbit_eV_per_atom": -0.241, "band_gap_with_spin_orbit_eV": 0.0, "states_at_fermi_level_with_spin_orbit_per_eV_per_atom": 0.59, "dimensions_of_bonding": 3, "is_polar": false, "nearest_neighbours_Å": {"Hf–Co": 2.61, "Co–Cu": 2.62}, "neighbours": {"Hf1": "4 Co (2 at 2.64, 1 at 2.70 and 1 at 2.85 Å), 3 Cu (1 at 2.70 and 2 at 2.72 Å) and 6 Hf at 3.12 to 3.43 Å", "Hf2": "3 Co (1 at 2.61 and 2 at 2.63 Å), 4 Cu (2 at 2.68, 1 at 2.73 and 1 at 2.78 Å) and 6 Hf at 3.12 to 3.37 Å", "Co": "7 Hf at 2.61 to 2.85 Å and 2 Cu at 2.62 Å", "Cu": "2 Co at 2.62 Å and 7 Hf at 2.68 to 2.78 Å"}, "shortest_distances_of_other_pairs_Å": {"Cu–Cu": 3.99}, "lowest_mixture_of_other_formulas": [{"formula": "HfCo", "space_group": "Pm-3m", "share_of_atoms": 0.5, "formation_energy_eV_per_atom": -0.412, "structure_is_from": "the Materials Project"}, {"formula": "Hf7Cu10", "space_group": "Cmce", "share_of_atoms": 0.327, "formation_energy_eV_per_atom": -0.19, "structure_is_from": "the Materials Project"}, {"formula": "Hf2Cu", "space_group": "I4/mmm", "share_of_atoms": 0.173, "formation_energy_eV_per_atom": -0.153, "structure_is_from": "the Materials Project"}], "energy_above_that_mixture_meV_per_atom": 62}, "notes_on_the_results": {"notes": ["Another structure of this formula, one from the Materials Project in space group Fm-3m, lies 6 meV per atom below the crystal. That structure has a formation energy of −0.239 eV per atom and 16.3 Å³ per atom, and is listed with 4 atoms in its primitive cell. On its own mesh of k-points, that structure's gap is zero in r²SCAN.", "The relaxed crystal is itself among the listed phases, one from Alexandria.", "No lower state came from starting with parallel or opposed spins."]}, "run_times": {"relaxation_and_ground_state": ["The learned potential PET-OMat, first guess at the structure, which DFT may not use (8 atoms): 9 s on 4 vCPUs (AMD EPYC).", "r²SCAN single point, 4 runs (8 atoms): from 18 s (336 k-points, light settings) to 26 s (384 k-points, light settings) on 4 vCPUs (AMD EPYC), summing to 93 s.", "r²SCAN single point, 9 runs: from 14 s (8 atoms, 336 k-points, spin-polarised, light settings) to 51 s (16 atoms, 192 k-points, spin-polarised, light settings) on 16 vCPUs (AMD EPYC), summing to 4.1 min.", "r²SCAN relaxation, 2 runs (8 atoms): 17 s (294 k-points, 7 steps) and 17 s (672 k-points, 4 steps) on 16 vCPUs (AMD EPYC).", "r²SCAN single point with band energies (8 atoms, 336 k-points, bands at 456 k-points): 9 s on 16 vCPUs (AMD EPYC).", "r²SCAN single point with density of states (8 atoms, 150 k-points, 1,200-point k-mesh for the density of states): 15 s on 16 vCPUs (AMD EPYC).", "r²SCAN+SOC single point with density of states (8 atoms, 150 k-points, 1,200-point k-mesh for the density of states): 43 s on 16 vCPUs (AMD EPYC).", "Together these used 99 vCPU-minutes."]}}